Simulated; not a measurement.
{"formula": "CaAuSb", "space_group": "P6_3/mmc", "property": "surface energy and work function", "of": {"face": "(0 0 0 1)", "termination": "half a plane of Ca, with AuSb at 2.05 Å beneath it as cut"}, "method": {"name": "r²SCAN on a slab", "program": "dft", "known_error": "In our r²SCAN tests, work functions were 0.2 eV too low on average and up to 0.7 (37 faces of 16 crystals), and five elements' mean surface energies within 21% of measurement; compounds' are untested."}, "notes": ["The surface stress is rough: in our test on one face of a metal, it went from 0.8 to 1.9 N/m with the mesh and the thickness.", "The cut leaves half of one plane on each side, and a face that ends in a whole plane can have very different values.", "The cut breaks 16.0 Ca–Au (3.38 Å) and 16.0 Ca–Sb (3.38 Å) bonds per nm², for the two new faces together.", "The slab is bare and stoichiometric. A learned potential (PET-OMat) chose its cut and starting positions, from which r²SCAN relaxed it, with its middle held. A reconstruction may have been missed, and no other thickness was tried.", "The values leave out spin–orbit coupling.", "The remaining notes are on the crystal's structure and ground state.", "A real form can lie above another if it is made at high pressure or temperature. DFT can also misrank two forms, as r²SCAN puts rutile above anatase, and hcp Co above bcc."], "caution": "Some of these results are doubtful; see the notes after them.", "structure": {"cell": {"a": 4.651, "c": 8.211}, "sites": [["Ca", "2a", 0, 0, 0], ["Au", "2c", "1/3", "2/3", 0.25], ["Sb", "2d", "1/3", "2/3", 0.75]], "relaxed_in": "r²SCAN", "starting_structure": "a measured one from the Crystallography Open Database", "slab": {"atoms": 24, "thickness_A": 16.4, "surface_cell": {"a": 4.65, "b": 8.06, "gamma": 90.0}}}, "values": {"surface_energy_J_per_m2": 0.71, "work_function_eV": 1.84, "tensile_surface_stress_averaged_over_directions_N_per_m": -0.4, "outer_atoms_move_out_from_slab_middle_A": {"Ca": -0.56}}, "ground_state": {"method": "r²SCAN", "program": "dft", "energy_above_hull_meV_per_atom": 6, "magnetic_order": "none"}, "notes_on_the_results": {"notes": ["Relaxed in a learned potential, the crystal itself gains a little by distorting, which may have lowered this surface energy by up to 0.03 J/m².", "The remaining notes are on the crystal's structure and ground state.", "Its volume ends 7% larger than in the measured structure from which it began, which is beyond the usual error.", "The crystal lies 6 meV per atom above another structure of this formula, one from OQMD in space group P6_3mc."]}, "run_times": {"this_property": ["The learned potential PET-OMat, first guess at the structure, which DFT may not use (6 atoms): 8 s on 4 vCPUs (Intel Xeon).", "The learned potential PET-OMat, screening and relaxations of candidate slabs, 3 runs (at most 112 atoms): from 25 s (1 face) to 6.4 min (13 faces) on 16 vCPUs (AMD EPYC), summing to 8.1 min.", "r²SCAN relaxation in a fixed cell, 3 runs (cell with vacuum): from 53 s (24 atoms, 40 k-points, 6 steps) to 1.9 min (48 atoms, 16 k-points, 5 steps) on 16 vCPUs (AMD EPYC), summing to 4.0 min.", "r²SCAN single point, 5 runs: from 26 s (12 atoms, 672 k-points) to 97 s (48 atoms, 36 k-points, cell with vacuum) on 16 vCPUs (AMD EPYC), summing to 4.2 min.", "r²SCAN single point (6 atoms, 1,380 k-points): 95 s on 4 vCPUs (AMD EPYC).", "r²SCAN single point with band energies (48 atoms, 36 k-points, bands at 14 k-points, cell with vacuum): 2.7 min on 16 vCPUs (AMD EPYC).", "Together these used 5.2 vCPU-hours.", "These runs were for 3 cuts of its faces together."]}}